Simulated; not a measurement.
{"material": "Pm-3m RuAl(100) on Pmmn Cu₃Sn(001)", "family": "joints between two conductors", "design": {"substrate": "Cu3Sn", "film": "RuAl", "fit": 1}, "method": "One abrupt interface between two stoichiometric slabs in vacuum, at 0 K, with the film strained to the substrate. Indices are on the axes of each space group's standard setting. Each crystal was relaxed beforehand in r²SCAN+rVV10 in VASP. The learned potential PET-MAD ranked its faces and endings, and with D3 chose the arrangement, and but for magnetic metals and some other magnets set the film's thinning and inner displacements and each slab's far face, which DFT holds as they are. r²SCAN+rVV10 in our DFT code (PAW, 480 eV, dipole correction) relaxed up to 6 Å on each side of the interface, and the same atoms of each slab alone, for up to three pairs of endings. The values are those of the pair with the highest work of separation less the cost of its two cuts, which is the potential's less what the bare slabs gain in DFT.", "check_against_measurements": {"summary": "The works were compared with published values for 30 pairs. The 6 pairs of solid elements, whose values rest on estimated surface energies, were 0.27 J/m² off (root mean square), but the 24 of a metal on a carbide, nitride or boride, mostly measured as liquid drops and then raised by 28% (the median by which the solid metals' calculated surface energies exceed their liquids' measured surface tensions), were 1.3 J/m² too high on average, and their differences hardly beat predicting none (1.15 against 1.26 J/m²). The work functions of 41 faces, nearly all of elements, were 0.31 eV off, and 0.11 eV too low on average. Works between other compounds, and the distance, are unchecked. About a fifth of the library was added after this comparison: most of its magnets, ordered alloys and semimetals, every crystal of over 24 atoms, and those with Pr, Nd or a noble gas.", "properties": {"work of separation": {"bar": "missed, with an error in a change of 1.18 J/m², against a bar of 0.45 and 1.44 for predicting no change", "least_change_taken_as_resolved": "1.45 J/m²"}, "contact potential": {"bar": "missed, with an error in a change of 0.41 eV, against a bar of 0.30 and 0.82 for predicting no change", "least_change_taken_as_resolved": "0.45 eV"}}}, "warnings": ["Nothing tests how far the two crystals would react in time, or whether this interface could be grown. Other faces, endings or oxygen contents can give very different values."], "substrate": {"formula": "Cu3Sn", "space_group": "Pmmn", "lattice_lengths_A": [4.282, 5.459, 4.757], "face": "(001)", "cells_in_the_ending": 1, "outer_planes_before_relaxing": "CuSn, Cu₂ at 0.9 Å, Cu₂ at 2.4 Å", "on_the_relaxed_bare_face": "each element's outermost atom lies at a depth of 0.0 Å for Sn and 0.5 Å for Cu", "bare_work_function_eV": 4.64}, "film": {"formula": "RuAl", "space_group": "Pm-3m", "lattice_lengths_A": [2.979, 2.979, 2.979], "face": "(100)", "cells_in_the_ending": 1, "outer_planes_before_relaxing": "Ru, Al at 1.5 Å, Ru at 3.0 Å", "on_the_relaxed_bare_face": "each element's outermost atom lies at a depth of 0.0 Å for Ru and 1.5 Å for Al", "note": "The lattice lengths are the unstrained crystal's, and the bare levels the strained film's.", "bare_work_function_eV": 4.6}, "fit": "8 cells of RuAl(100) on 3 of Cu₃Sn(001), with [011] along [100], in 70.1 Å² and 136 atoms; the film is strained by +1.7% and −2.8% in the plane and +0.9% along its normal", "values": {"work_of_separation_J_per_m2": 3.71, "shortest_distance_across_A": 2.43, "contact_potential_eV": -0.04}, "standard_errors": {}, "definitions": {"work_of_separation_J_per_m2": "The energy to part the interface into two relaxed slabs, with the film still strained.", "shortest_distance_across_A": "The shortest distance between an atom of the substrate and one of the film.", "contact_potential_eV": "The film's work function less the substrate's, on the bare faces that join."}, "search": ["the learned potential PET-MAD, with D3's dispersion, relaxed 32 placings of 2 pairs of endings, and has a work of separation of 3.81 J/m² for this one", "Cu₃Sn ends, before relaxing and in one cell of its face, in CuSn, Cu₂ at 0.9 Å, Cu₂ at 2.4 Å", "RuAl ends, before relaxing and in one cell of its face, in Ru, Al at 1.5 Å, Ru at 3.0 Å"], "other_endings": [], "bonding": "shortest distance across 2.43 Å (Ru–Cu, the film's atom first); contacts within 1.17 times their covalent radii and 0.7 Å of both atoms' shortest: Ru–Cu 25.7 per nm² at 2.43–3.11 Å, Ru–Sn 12.8 per nm² at 2.51–3.20 Å", "structure": {"cell_A": [[4.282, 0.0, 0.0], [0.0, 16.378, 0.0], [0.0, 0.0, 38.4]], "symbols": "Sn Cu Cu Cu Cu Cu Cu Sn Sn Cu Cu Cu Cu Cu Cu Sn Sn Cu Cu Cu Cu Cu Cu Sn Sn Cu Cu Cu Cu Cu Cu Sn Sn Cu Cu Cu Cu Cu Cu Sn Sn Cu Cu Cu Cu Cu Cu Sn Sn Cu Cu Cu Cu Cu Cu Sn Sn Cu Cu Cu Cu Cu Cu Sn Sn Cu Cu Cu Cu Cu Cu Sn Al Ru Al Ru Al Ru Al Ru Al Ru Al Ru Al Ru Al Ru Al Ru Al Ru Al Ru Al Ru Al Ru Al Ru Al Ru Al Ru Al Ru Al Ru Al Ru Al Ru Al Ru Al Ru Al Ru Al Ru Al Ru Al Ru Al Ru Al Ru Al Ru Al Ru Al Ru Al Ru", "substrate_atoms": 72, "positions_from_the_learned_potential_A": [[2.14, 0.0, 6.85], [2.14, 2.73, 7.26], [4.28, 4.07, 7.78], [0.0, 1.39, 7.78], [2.14, 4.15, 9.3], [2.14, 1.31, 9.3], [4.28, 0.0, 9.92], [0.0, 2.73, 10.15], [2.14, 0.0, 11.66], [2.14, 2.73, 11.84], [0.0, 4.08, 12.54], [0.0, 1.38, 12.54], [2.14, 4.11, 14.02], [2.14, 1.35, 14.02], [4.27, 16.38, 14.7], [4.28, 2.73, 14.85], [2.11, 0.01, 16.37], [2.12, 2.76, 16.6], [4.27, 4.06, 17.17], [4.24, 1.38, 17.19], [1.95, 4.19, 18.87], [2.04, 1.29, 18.71], [0.15, 16.36, 19.35], [3.95, 2.7, 19.47], [2.14, 5.46, 6.85], [2.14, 8.19, 7.26], [4.28, 9.53, 7.78], [0.0, 6.85, 7.78], [2.14, 9.61, 9.3], [2.14, 6.77, 9.3], [4.28, 5.46, 9.92], [0.0, 8.19, 10.15], [2.14, 5.46, 11.66], [2.14, 8.19, 11.84], [0.0, 9.54, 12.54], [0.0, 6.84, 12.54], [2.14, 9.57, 14.02], [2.14, 6.81, 14.02], [0.0, 5.46, 14.72], [0.01, 8.19, 14.85], [2.15, 5.47, 16.45], [2.16, 8.18, 16.58], [0.04, 9.52, 17.19], [0.02, 6.88, 17.21], [2.25, 9.61, 18.72], [2.27, 6.77, 18.85], [4.22, 5.46, 19.24], [0.32, 8.24, 19.53], [2.14, 10.92, 6.85], [2.14, 13.65, 7.26], [4.28, 14.99, 7.78], [0.0, 12.31, 7.78], [2.14, 15.07, 9.3], [2.14, 12.23, 9.3], [4.28, 10.92, 9.92], [0.0, 13.65, 10.15], [2.14, 10.92, 11.66], [2.14, 13.65, 11.84], [0.0, 15.0, 12.54], [0.0, 12.3, 12.54], [2.14, 15.03, 14.02], [2.14, 12.27, 14.02], [0.01, 10.92, 14.7], [0.0, 13.65, 14.85], [2.17, 10.9, 16.38], [2.14, 13.65, 16.64], [4.26, 15.05, 17.15], [0.02, 12.26, 17.12], [2.2, 15.14, 18.79], [2.03, 12.15, 18.8], [4.14, 10.95, 19.28], [4.23, 13.64, 19.35], [1.03, 4.36, 31.55], [3.17, 4.36, 30.26], [1.03, 4.36, 28.71], [3.17, 4.36, 27.25], [1.03, 4.36, 25.77], [3.17, 4.37, 24.28], [1.0, 4.34, 22.79], [3.09, 4.43, 21.31], [1.03, 8.46, 31.55], [3.17, 8.45, 30.26], [1.03, 8.46, 28.71], [3.17, 8.46, 27.25], [1.0, 8.46, 25.76], [3.11, 8.45, 24.26], [0.85, 8.43, 22.81], [2.78, 8.49, 21.24], [3.17, 6.41, 31.55], [1.03, 6.41, 30.26], [3.17, 6.41, 28.71], [1.03, 6.41, 27.25], [3.17, 6.41, 25.77], [1.03, 6.4, 24.28], [3.22, 6.43, 22.8], [1.13, 6.34, 21.29], [1.03, 12.55, 31.55], [3.17, 12.55, 30.26], [1.03, 12.55, 28.71], [3.17, 12.55, 27.25], [1.02, 12.55, 25.76], [3.16, 12.55, 24.28], [0.95, 12.58, 22.79], [3.03, 12.44, 21.31], [3.17, 10.5, 31.55], [1.03, 10.5, 30.26], [3.17, 10.5, 28.71], [1.03, 10.5, 27.25], [3.19, 10.5, 25.76], [1.06, 10.5, 24.25], [3.3, 10.49, 22.82], [1.29, 10.55, 21.22], [1.03, 0.27, 31.55], [3.17, 0.27, 30.26], [1.03, 0.27, 28.71], [3.17, 0.27, 27.25], [1.01, 0.27, 25.76], [3.14, 0.27, 24.25], [0.9, 0.28, 22.83], [2.9, 0.23, 21.22], [3.17, 14.6, 31.55], [1.03, 14.6, 30.26], [3.17, 14.6, 28.71], [1.03, 14.6, 27.25], [3.18, 14.6, 25.76], [1.05, 14.6, 24.28], [3.26, 14.57, 22.79], [1.21, 14.71, 21.31], [3.17, 2.32, 31.55], [1.03, 2.31, 30.26], [3.17, 2.31, 28.71], [1.03, 2.31, 27.25], [3.2, 2.31, 25.76], [1.08, 2.32, 24.26], [3.34, 2.34, 22.8], [1.39, 2.24, 21.26]], "relaxed_positions_A": [[2.14, 0.0, 6.85], [2.14, 2.73, 7.26], [4.28, 4.07, 7.78], [0.0, 1.39, 7.78], [2.14, 4.15, 9.3], [2.14, 1.31, 9.3], [4.28, 0.0, 9.92], [0.0, 2.73, 10.15], [2.14, 0.0, 11.66], [2.14, 2.73, 11.84], [0.0, 4.08, 12.54], [0.0, 1.38, 12.54], [2.14, 4.11, 14.02], [2.14, 1.35, 14.02], [4.27, 16.37, 14.68], [4.28, 2.72, 14.89], [2.12, 0.0, 16.38], [2.12, 2.75, 16.64], [4.27, 4.07, 17.21], [4.25, 1.38, 17.24], [1.99, 4.22, 18.89], [2.07, 1.31, 18.75], [0.18, 16.4, 19.44], [3.97, 2.73, 19.54], [2.14, 5.46, 6.85], [2.14, 8.19, 7.26], [4.28, 9.53, 7.78], [0.0, 6.85, 7.78], [2.14, 9.61, 9.3], [2.14, 6.77, 9.3], [4.28, 5.46, 9.92], [0.0, 8.19, 10.15], [2.14, 5.46, 11.66], [2.14, 8.19, 11.84], [0.0, 9.54, 12.54], [0.0, 6.84, 12.54], [2.14, 9.57, 14.02], [2.14, 6.81, 14.02], [0.0, 5.46, 14.69], [0.0, 8.19, 14.88], [2.14, 5.46, 16.44], [2.16, 8.17, 16.6], [0.03, 9.52, 17.23], [0.02, 6.87, 17.22], [2.21, 9.57, 18.73], [2.25, 6.76, 18.85], [4.24, 5.47, 19.27], [0.31, 8.2, 19.59], [2.14, 10.92, 6.85], [2.14, 13.65, 7.26], [4.28, 14.99, 7.78], [0.0, 12.31, 7.78], [2.14, 15.07, 9.3], [2.14, 12.23, 9.3], [4.28, 10.92, 9.92], [0.0, 13.65, 10.15], [2.14, 10.92, 11.66], [2.14, 13.65, 11.84], [0.0, 15.0, 12.54], [0.0, 12.3, 12.54], [2.14, 15.03, 14.02], [2.14, 12.27, 14.02], [0.01, 10.93, 14.68], [-0.0, 13.65, 14.92], [2.15, 10.92, 16.39], [2.14, 13.65, 16.76], [4.28, 15.05, 17.24], [-0.0, 12.24, 17.22], [2.21, 15.19, 18.86], [2.02, 12.08, 18.87], [4.09, 10.89, 19.39], [4.23, 13.63, 19.43], [1.03, 4.36, 31.6], [3.17, 4.36, 30.32], [1.03, 4.36, 28.76], [3.17, 4.36, 27.3], [1.04, 4.36, 25.82], [3.18, 4.38, 24.32], [1.01, 4.32, 22.84], [3.11, 4.47, 21.35], [1.03, 8.46, 31.6], [3.17, 8.45, 30.32], [1.03, 8.46, 28.76], [3.17, 8.46, 27.3], [0.99, 8.45, 25.81], [3.1, 8.45, 24.31], [0.85, 8.43, 22.85], [2.79, 8.55, 21.31], [3.17, 6.41, 31.6], [1.03, 6.41, 30.32], [3.17, 6.41, 28.76], [1.03, 6.41, 27.3], [3.17, 6.41, 25.82], [1.03, 6.39, 24.31], [3.21, 6.45, 22.85], [1.13, 6.31, 21.34], [1.03, 12.55, 31.6], [3.17, 12.55, 30.32], [1.03, 12.55, 28.76], [3.17, 12.55, 27.3], [1.02, 12.55, 25.82], [3.16, 12.55, 24.33], [0.96, 12.59, 22.86], [3.01, 12.43, 21.37], [3.17, 10.5, 31.6], [1.03, 10.5, 30.32], [3.17, 10.5, 28.76], [1.03, 10.5, 27.3], [3.2, 10.5, 25.82], [1.08, 10.5, 24.3], [3.32, 10.49, 22.9], [1.32, 10.57, 21.27], [1.03, 0.27, 31.6], [3.17, 0.27, 30.32], [1.03, 0.27, 28.76], [3.17, 0.27, 27.3], [1.01, 0.27, 25.82], [3.12, 0.27, 24.31], [0.87, 0.27, 22.91], [2.87, 0.22, 21.27], [3.17, 14.6, 31.6], [1.03, 14.6, 30.32], [3.17, 14.6, 28.76], [1.03, 14.6, 27.3], [3.19, 14.6, 25.82], [1.06, 14.6, 24.33], [3.27, 14.56, 22.86], [1.23, 14.73, 21.37], [3.17, 2.32, 31.6], [1.03, 2.31, 30.32], [3.17, 2.31, 28.76], [1.03, 2.31, 27.3], [3.21, 2.32, 25.81], [1.09, 2.32, 24.32], [3.34, 2.36, 22.85], [1.37, 2.18, 21.33]], "largest_force_eV_per_A": 0.075}, "run_times": ["structure search with the learned potential PET-MAD and D3 (136 atoms): 222 s on 16 vCPUs (AMD EPYC).", "r²SCAN+rVV10 relaxation of a slab in our DFT code, 3 runs (64 to 136 atoms): 70 to 453 s each on 16 vCPUs (AMD EPYC, Intel Xeon).", "r²SCAN+rVV10 single point of a slab in our DFT code, 3 runs (64 to 136 atoms): 53 to 703 s each on 16 vCPUs (AMD EPYC, Intel Xeon)."]}